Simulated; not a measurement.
{"reaction": "[CeF₅(H₂O)]²⁻ + F⁻ ⇌ [CeF₆]³⁻ + H₂O", "what": "Binding of F⁻, to give Ce(III) with 6 × fluoride, at a net charge of −3", "ligand": {"name": "fluoride", "as_a_neutral_molecule": "HF", "SMILES_without_its_movable_protons,_and_with_its_donors_numbered": "[F-:1]"}, "about": "An equilibrium in water at 25 °C and infinite dilution, of the sort that decides what wet etches, cleans and polishes dissolve and keep in solution. A complex here has one central atom, and is given in its lowest form found, with whatever number of bound waters that has. Ions and ligands are crossed to fill series, so many of these species would really precipitate, polymerise or react further, or form too slowly to be seen, and none of that is considered.", "series": ["Binding of F⁻, to give M(III) with 6 × fluoride, at a net charge of −3", "Binding of L, with a charge of −1, to give Ce(III) with 6 × L, at a net charge of −3", "Binding of F⁻, to give Ce(III) with n × fluoride, at a net charge of +3 − n"], "method": {"solvent": "There are two models of the water, both inside a continuum. The fuller one gives each solute 12 explicit outer waters, beyond any that are bound to its centre. The other has no outer waters. The continuum has no hydrogen bonds, and hydrates small or highly charged ions too weakly, so without outer waters a reaction that neutralises charge is often too favourable by many powers of ten.", "structures": "The learned potential OrbMol-v2, with a cheap continuum and corrections from DFT, searched the number of bound waters, the donors, the protons' places, the shape and the conformation. The lowest forms were then relaxed in B3LYP-D4 by PySCF, in C-PCM water with SMD's radii, with def2-SVP on H to F, def2-TZVP on heavier atoms (less the main groups' f functions), and diffuse functions on N, chalcogens and halogens. They were ranked by their free energy in ωB97M-V, the main method, less 8 kJ/mol for each bound water, which is our estimate of its gain from outer waters. The lowest was given outer waters, as were any close second and any likely form with one or two more bound waters, which may last only among outer ones. The lowest of those was then taken, by that method and the potential's vibrations, or by DFT's own where those were in doubt. It's used in every method. The model with no outer waters uses the form from which that cluster was begun, which needn't be its own lowest. Except under its clusters, a species is described below as it is with no outer waters.", "outer_waters": "The learned potential searched about 250 arrangements of the outer waters on that form, and B3LYP-D4 relaxed the whole of the likeliest cluster in which the solute keeps its protons and ligands. Its vibrations are from one-sided differences of DFT's forces, less the potential's estimate of their anharmonic error. A solute X has the chemical potential of X(H₂O)₁₂, less that of (H₂O)₁₂ at a twelfth of the liquid's concentration. One minimum so stands for the liquid's many arrangements. Bound waters may come off as it relaxes, which leaves more than 12 outer ones, and those further ones are subtracted at water's own chemical potential. The solute's conformation isn't searched again among the waters, so it may keep an inner hydrogen bond that they would really open. A free ligand, or an ion with only water's ligands, usually has the mean of two or three independent searches. Any CCSD(T) value with outer waters is ωB97M-V's, plus what CCSD(T) changes in the reaction without them, in which each proton is for this counted as H₃O⁺ less H₂O. There is none if a species has another form among the waters.", "free_energies": "All methods share the terms for nuclear motion: a rigid rotor with B3LYP-D4's unscaled harmonic vibrations, from differences of its forces, with Grimme's free-rotor entropy for modes under about 100 cm⁻¹. Small imaginary wavenumbers, which waters' nearly free turns often give, count as real. The terms include the spin's multiplicity and the symmetry number, which for a complex and its clusters is that of its donors on the nearest ideal polyhedron, halved if it's chiral and its ligand isn't. A linear complex has the whole molecule's, if that is larger. Other forms, conformers and orbital degeneracy aren't counted. Solutes are at 1 mol/L, and water is the pure liquid.", "stand_ins": "So it searched again, with a closed-shell element standing in for the centre, for the forms and outer waters of [CeF₅]²⁻, and for the forms and outer waters of [CeF₆]³⁻. DFT relaxed both results with the real element, and the second was taken if it was clearly lower or a new form.", "energies": "Final energies are single points by PySCF, in the def2-TZVPD basis with density fitting, in SMD's continuum of water at 25 °C, with SMD18's radii for Br and I and at least 2 Å for each metal. Elements past Kr have def2's scalar-relativistic core potentials, and there is no other relativity, no spin–orbit coupling and no counterpoise correction. The second continuum is C-PCM, with 1.2 times the van der Waals radii (1.32 Å for H, and at least 2.4 Å for metals) and no surface tensions. The values in a vacuum are on the same structures. There most ions with two or more negative charges don't bind their last electrons, which only the basis holds in. Ce has def2-TZVP, with no diffuse functions. Open shells are unrestricted. Several fillings of the centre's open shell were tried where its levels lie close. ", "water": "With outer waters, a water molecule's chemical potential is the step from (H₂O)₁₂ to (H₂O)₁₃, by the means of about 16 searches of each. Without them, it's that of one molecule in the continuum, at 55.34 mol/L.", "properties": "Charges, spins and Wiberg's bond orders are of ωB97M-V's orbitals in SMD, in intrinsic atomic orbitals that are built on the free atoms' Hartree–Fock orbitals. The frontier levels are that calculation's too, where the lowest empty one is often a diffuse state, and the dipole is about the centre of mass.", "tests": "Of 464 species that were searched again with twice the starts, 13 came out over 14 kJ/mol lower with outer waters, which is 2.5 powers of ten in a constant, and 13 as much higher. The largest fall was 25 kJ/mol. Of 925 searches of outer waters on ions that had several, 1 ended over 25 kJ/mol above their middle one, or the lower of two. Such a stray is left out, but wouldn't be noticed in a complex with a ligand, which nearly always has only one. In 189 reactions with no outer waters, ωB97M-V/def2-QZVPPD was 2.9 kJ/mol from the main method on average (4.2% of their free energies' mean size). In 189 reactions with no outer waters, ωB97M-V by Psi4 was 0.9 kJ/mol from the main method on average (1.3% of their free energies' mean size).", "runs": "The runs below include those on rival forms, whose warnings needn't apply to the forms that are used."}, "results": [{"model": "with 12 outer waters", "equation": "[CeF₅(H₂O)]²⁻ + F⁻ ⇌ [CeF₆]³⁻ + H₂O", "known_error": "Against 553 binding constants that were measured, or follow from measured constants, ωB97M-V's values with 12 outer waters were 2.5 powers of ten off on average (50% of their mean size), with a mean error of +1.8. The other methods' average misses were: PBE0-D3(BJ) 3.3, r²SCAN-D4 2.9, CCSD(T) 2.5 (on 131). Between like-charged cases that differ only in the ion or the ligand, the 2741 changes were off by 67% of their measured mean size, and 92% of the 1754 of a power of ten or more had the right sign. Within one oxidation state, the 2708 changes were off by 67% of their measured mean size, and 92% of the 1736 of a power of ten or more had the right sign. The check of ωB97M-V, whose marks were 2 powers of ten, 50% and 85%, was missed. For the 270 with a ligand that we class, like this one, as binding by one donor, the mean error was +0.3, with a standard deviation of 1.9. For the 12 with this ion, the mean error was +1.8, with a standard deviation of 2.0. For the 44 with this ligand, the mean error was +0.1, with a standard deviation of 1.5. Too few have this case's charges to give an error for those.", "scatter": "Independent searches of one solute's outer waters scatter by about 6 kJ/mol, which here is a standard deviation of about 1.5 in the value.", "log₁₀ K of binding": {"ωB97M-V": 0.8, "PBE0-D3(BJ)": 0.5, "r²SCAN-D4": 0.6}, "agreement": "The 3 methods agree in sign, and span 0.3. They share the structures and the model of the water, whose errors aren't in that spread."}, {"model": "with no outer waters", "equation": "[CeF₅]²⁻ + F⁻ ⇌ [CeF₆]³⁻", "known_error": "Against 553 binding constants that were measured, or follow from measured constants, ωB97M-V's values with no outer waters were 9.3 powers of ten off on average (185% of their mean size), with a mean error of +9.3. The other methods' average misses were: PBE0-D3(BJ) 10.0, r²SCAN-D4 10.1, LC-ωPBE-D3(BJ) 10.4, CCSD(T) 9.1 (on 188). Between like-charged cases that differ only in the ion or the ligand, the 2741 changes were off by 121% of their measured mean size, and 93% of the 1754 of a power of ten or more had the right sign. Within one oxidation state, the 2708 changes were off by 120% of their measured mean size, and 93% of the 1736 of a power of ten or more had the right sign. The check of ωB97M-V, whose marks were 2 powers of ten, 50% and 85%, was missed. For the 270 with a ligand that we class, like this one, as binding by one donor, the mean error was +6.9, with a standard deviation of 5.1. For the 12 with this ion, the mean error was +8.8, with a standard deviation of 4.4. For the 44 with this ligand, the mean error was +14.4, with a standard deviation of 3.7. Too few have this case's charges to give an error for those.", "log₁₀ K of binding": {"ωB97M-V": 6.0, "PBE0-D3(BJ)": 4.7, "r²SCAN-D4": 7.1, "LC-ωPBE-D3(BJ)": 4.4}, "agreement": "The 4 methods agree in sign, and span 2.7, or 45% of ωB97M-V's value. They share the structures and the model of the water, whose errors aren't in that spread.", "in_another_continuum": {"ωB97M-V in C-PCM": 9.4}}], "free_energy's_parts_kJ_per_mol": {"ωB97M-V energy in a vacuum": 492.0, "ωB97M-V SMD solvation": -555.3, "B3LYP-D4 nuclear motion, with spin and symmetry": 29.0, "total with no outer waters": -34.3, "ωB97M-V change to the model with outer waters": 30.1, "total with 12 outer waters": -4.3}, "species": [{"species": "[CeF₅]²⁻", "spin": "doublet", "spins_tried": ["doublet"], "ωB97M-V_⟨S²⟩": 0.751, "coordination_number": 5, "shape": "trigonal bipyramidal", "bonds_to_the_centre": [{"donor": "F", "B3LYP-D4_lengths_Å": [2.271, 2.276, 2.284, 2.309, 2.311], "ωB97M-V_bond_orders": [0.6, 0.59, 0.58, 0.56, 0.55]}], "ωB97M-V_charges_e": {"Ce": 1.38, "F, on average": -0.68}, "ωB97M-V_spin_on_the_centre": 1.01, "ωB97M-V_levels_eV": {"highest filled": -7.205, "lowest empty": 0.617}, "ωB97M-V_dipole_D": 0.48, "ωB97M-V_SMD_solvation_energy_kJ_per_mol": -829.6, "B3LYP-D4_zero_point_energy_kJ_per_mol": 12.8, "B3LYP-D4_symmetric_stretch_of_the_bonds_to_the_centre_cm⁻¹": 382, "symmetry_number": 6, "searched": {"relaxations by the learned potential": 704, "constitutions ranked by DFT": 25, "forms that DFT began to relax": 30}, "forms_compared_with_outer_waters": {"about": "Each is from its own search, and as DFT left it. Their free energies are by ωB97M-V and the learned potential's vibrations, and are unsure by about 10 kJ/mol. ", "forms": [{"form": "[CeF₅(H₂O)]²⁻", "spin": "doublet", "shape": "octahedral", "donors": {"F": 5, "H₂O": 1}, "free_energy_kJ_per_mol": 0}, {"form": "[CeF₅]²⁻", "spin": "doublet", "shape": "trigonal bipyramidal", "donors": {"F": 5}, "free_energy_kJ_per_mol": 21}]}, "its_clusters_with_outer_waters": [{"its_form_in_this_cluster": {"form": "[CeF₅(H₂O)]²⁻", "spin": "doublet", "shape": "octahedral", "donors": {"F": 5, "H₂O": 1}}, "hydrogen_bonds_given_to_the_outer_waters": 2, "hydrogen_bonds_taken_from_them": 10, "ωB97M-V_charge_on_them_e": -0.54, "B3LYP-D4_bonds_to_the_centre_Å": {"F": [2.272, 2.325, 2.335, 2.354, 2.36], "H₂O": [2.695]}, "ωB97M-V_chemical_potential_less_that_with_no_outer_waters_kJ_per_mol": -74.3}]}, {"species": "F⁻", "spin": "singlet", "ωB97M-V_most_negative_donor's_charge_e": -1.0, "ωB97M-V_levels_eV": {"highest filled": -10.196, "lowest empty": 3.901}, "ωB97M-V_dipole_D": 0.0, "ωB97M-V_SMD_solvation_energy_kJ_per_mol": -358.7, "B3LYP-D4_zero_point_energy_kJ_per_mol": 0.0, "symmetry_number": 1, "its_clusters_with_outer_waters": [{"hydrogen_bonds_given_to_the_outer_waters": 0, "hydrogen_bonds_taken_from_them": 5, "ωB97M-V_charge_on_them_e": -0.36, "ωB97M-V_chemical_potential_less_that_with_no_outer_waters_kJ_per_mol": -73.5}, {"hydrogen_bonds_given_to_the_outer_waters": 0, "hydrogen_bonds_taken_from_them": 4, "ωB97M-V_charge_on_them_e": -0.35, "ωB97M-V_chemical_potential_less_that_with_no_outer_waters_kJ_per_mol": -68.4}, {"hydrogen_bonds_given_to_the_outer_waters": 0, "hydrogen_bonds_taken_from_them": 4, "ωB97M-V_charge_on_them_e": -0.33, "ωB97M-V_chemical_potential_less_that_with_no_outer_waters_kJ_per_mol": -70.5}]}, {"species": "[CeF₆]³⁻", "spin": "doublet", "spins_tried": ["doublet"], "ωB97M-V_⟨S²⟩": 0.751, "coordination_number": 6, "shape": "octahedral", "bonds_to_the_centre": [{"donor": "F", "B3LYP-D4_lengths_Å": [2.334, 2.335, 2.335, 2.335, 2.335, 2.336], "ωB97M-V_bond_orders": [0.52, 0.52, 0.52, 0.52, 0.52, 0.52]}], "ωB97M-V_charges_e": {"Ce": 1.23, "F, on average": -0.71}, "ωB97M-V_spin_on_the_centre": 1.02, "ωB97M-V_levels_eV": {"highest filled": -6.78, "lowest empty": 0.744}, "ωB97M-V_dipole_D": 0.02, "ωB97M-V_SMD_solvation_energy_kJ_per_mol": -1743.6, "B3LYP-D4_zero_point_energy_kJ_per_mol": 15.1, "B3LYP-D4_symmetric_stretch_of_the_bonds_to_the_centre_cm⁻¹": 369, "symmetry_number": 24, "searched": {"relaxations by the learned potential": 704, "constitutions ranked by DFT": 18, "forms that DFT began to relax": 20}, "B3LYP-D4_harmonic_wavenumbers_cm⁻¹": "53 58 59 74 82 86 97 105 111 281 282 286 287 289 369", "B3LYP-D4_atoms_Å": "Ce 0.000 0.000 0.000; F 0.433 -0.691 -2.188; F -0.432 0.691 2.188; F -1.989 1.000 -0.701; F 1.989 -0.999 0.705; F -1.142 -1.997 0.402; F 1.144 1.997 -0.400", "its_clusters_with_outer_waters": [{"hydrogen_bonds_given_to_the_outer_waters": 0, "hydrogen_bonds_taken_from_them": 11, "ωB97M-V_charge_on_them_e": -0.81, "B3LYP-D4_bonds_to_the_centre_Å": {"F": [2.311, 2.349, 2.352, 2.356, 2.359, 2.368]}, "ωB97M-V_chemical_potential_less_that_with_no_outer_waters_kJ_per_mol": -115.1}], "the_first_cluster's_B3LYP-D4_atoms_Å": "Ce 0.000 0.000 0.000; F 0.525 -1.008 -2.063; F -0.429 1.160 2.019; F -2.053 0.690 -0.908; F 1.945 -0.846 1.015; F -1.107 -1.917 0.667; F 1.133 1.909 -0.799; O -1.129 -2.451 3.252; H -1.167 -2.289 2.275; H -1.348 -1.575 3.644; O 1.680 -2.241 3.297; H 1.813 -1.731 2.465; H 0.704 -2.361 3.344; O -1.598 0.160 4.156; H -1.021 0.358 4.908; H -1.146 0.568 3.374; O 4.096 -0.952 -0.545; H 3.735 -1.360 -1.365; H 3.327 -0.945 0.075; O -3.913 0.796 1.059; H -3.909 1.768 1.199; H -3.252 0.677 0.340; O -1.071 -0.756 -4.167; H -0.570 -1.106 -4.917; H -0.464 -0.857 -3.392; O -2.515 3.276 -1.402; H -2.359 2.308 -1.283; H -1.656 3.682 -1.138; O -0.086 4.231 -0.408; H -0.363 4.164 0.532; H 0.419 3.395 -0.567; O -3.642 3.627 1.133; H -3.348 3.578 0.193; H -2.795 3.712 1.623; O 2.843 -1.974 -2.830; H 3.118 -1.470 -3.611; H 1.954 -1.604 -2.588; O -1.048 3.688 2.177; H -0.787 2.728 2.179; H -0.718 4.059 3.008; O 3.759 1.737 -1.314; H 3.953 0.809 -1.050; H 2.795 1.834 -1.136"}], "run_times": ["a search by a learned potential (OrbMol-v2, with a cheap continuum), with single points by B3LYP-D4 in C-PCM water in PySCF, 3 runs (3 to 10 atoms): 18 to 131 s each on 8 vCPUs (AMD EPYC).", "relaxation of the likeliest forms by B3LYP-D4 in C-PCM water, in PySCF, 4 runs (9 to 10 atoms): 159 to 958 s each on 8 vCPUs (AMD EPYC, Intel Xeon).", "a search by a learned potential (OrbMol-v2, with a cheap continuum), with single points and forces by B3LYP-D4 in C-PCM water in PySCF, 2 runs (16 to 18 atoms): 502 to 554 s each on 8 vCPUs (Intel Xeon).", "relaxation of the likeliest forms by B3LYP-D4 in C-PCM water, in PySCF, 4 runs (16 to 18 atoms): 749 to 1,163 s each on 16 vCPUs (AMD EPYC, Intel Xeon).", "a search by a learned potential (OrbMol-v2, with a cheap continuum and a closed-shell stand-in for the centre), with single points by B3LYP-D4 in C-PCM water in PySCF, 2 runs (9 to 10 atoms): 150 to 194 s each on 8 vCPUs (AMD EPYC).", "a search by a learned potential (OrbMol-v2, with a cheap continuum and a closed-shell stand-in for the centre), with single points and forces by B3LYP-D4 in C-PCM water in PySCF, 2 runs (16 to 18 atoms): 520 to 616 s each on 8 vCPUs (Intel Xeon).", "relaxation of the likeliest forms by B3LYP-D4 in C-PCM water, in PySCF (3 atoms): 17 s on 4 vCPUs (AMD EPYC).", "vibrations by B3LYP-D4 in C-PCM water, in PySCF, 2 runs (3 to 6 atoms): 5 to 197 s each on 4 vCPUs (AMD EPYC, Intel Xeon).", "def2-TZVPD single points in PySCF, in four functionals in SMD water, and in ωB97M-V also in C-PCM and a vacuum, 7 runs (1 to 7 atoms): 8 to 259 s each on 4 vCPUs (AMD EPYC, Intel Xeon).", "a search for forms with more bound waters by a learned potential (OrbMol-v2, with a cheap continuum), with single points by B3LYP-D4 in C-PCM water in PySCF, 2 runs (12 to 13 atoms): 150 to 164 s each on 8 vCPUs (Intel Xeon).", "a search of outer waters by a learned potential (OrbMol-v2, with a cheap continuum), 7 runs (37 to 49 atoms): 409 to 1,035 s each on 32 vCPUs (AMD EPYC, Intel Xeon).", "relaxation with outer waters by B3LYP-D4 in C-PCM water, in PySCF, 9 runs (37 to 48 atoms): 219 to 4,207 s each on 16 vCPUs (AMD EPYC).", "a search of outer waters by a learned potential (OrbMol-v2, with a cheap continuum), with a closed-shell stand-in for the centre, 4 runs (42 to 49 atoms): 432 to 1,391 s each on 32 vCPUs (AMD EPYC, Intel Xeon).", "def2-TZVPD single points in PySCF, in three functionals in SMD water, 3 runs (42 to 48 atoms): 917 to 1,571 s each on 16 vCPUs (AMD EPYC).", "vibrations with outer waters by B3LYP-D4 in C-PCM water, in PySCF, 11 runs (37 to 49 atoms): 590 to 6,046 s each on 32 vCPUs (AMD EPYC, Intel Xeon).", "single point by B3LYP-D4 in C-PCM water, in PySCF (1 atoms): 10 s on 4 vCPUs (AMD EPYC).", "def2-TZVPD single points in PySCF, in three functionals in SMD water, 3 runs (37 atoms): 510 to 528 s each on 8 vCPUs (AMD EPYC).", "vibrations by B3LYP-D4 in C-PCM water, in PySCF (7 atoms): 84 s on 16 vCPUs (AMD EPYC).", "relaxation with outer waters by B3LYP-D4 in C-PCM water, in PySCF, 2 runs (49 atoms): 1,184 to 2,572 s each on 32 vCPUs (AMD EPYC, Intel Xeon).", "def2-TZVPD single points in PySCF, in three functionals in SMD water (49 atoms): 1,039 s on 32 vCPUs (AMD EPYC)."]}